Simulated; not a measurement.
{"material": "amorphous Si₂N₂O", "defect": "P in place of Si", "method": "These results are calculated by density functional theory, in the hybrid HSE06 unless a key names another functional. The film is modelled by 6 periodic cells, with no surface, which were chosen from 32 for a low energy, a wide gap and few dangling bonds. First the learned potential PET-MAD-S 1.6 quenched 1 from the melt at about 60 K/ps, with springs to keep hot anions from pairing; learned NEP potentials quenched 5 from the melt at about 4 K/ps and a chosen density, with springs against gas molecules, and the learned PET-MAD-S 1.6 annealed those. r²SCAN then aged each by keeping whichever of over 100 local disturbances lowered it, and r²SCAN+rVV10 relaxed it to zero stress. Plain r²SCAN then relaxed its atoms once more. Each site is a random Si atom of a cell. The film only relaxes about the defect, and isn't melted or annealed with it, so an impurity that was there during growth may be bonded otherwise. Our plane-wave PAW DFT code relaxed each charge at fixed volume and spin, first in r²SCAN (500 eV) from distorted starts and from the neighbouring charges' structures, and then in HSE06 (450 eV) from the best of those, at the k-point (¼, ¼, ¼), with Γ too for the band edges. Spin–orbit coupling and zero-point motion are left out. Charged cells have Kumagai and Oba's correction, and vertical levels that of Gake et al., both in our own code, with the film's dielectric constants from perturbation theory in r²SCAN, at Γ in one to three of its cells.", "known_error": "In our tests, mostly on vacancies, H and main-group guests in oxides and nitrides, a site's thermodynamic level in HSE06 moved by 0.05 eV in VASP at the same structures (root mean square), by 0.2 in a cell four times as large, and by 0.2 with 60% more starts, which moved a mean of six sites by 0.1. Most hardly moved, and a few by 1 eV or more. Those starts moved HSE06's vertical levels by 0.4 eV, and formation energies in both HSE06 and r²SCAN by 0.2, apart from two sites in Si₃N₄. Where we compared them, HSE06's gaps of such cells lay from about 1.5 eV under measured ones (SiO₂ and AlN) to about 1 over (Nb₂O₅), so whether a level near an edge is in a real film's gap isn't settled.", "check_against_measurements": "We found no measured level of an identified defect in an amorphous nitride. In HSE06, eleven vertical levels in amorphous oxides were 0.9 eV from measured absorption, photoemission and detrapping energies (root mean square), which misses our bar of 0.6, though an absorption also has the attraction that these leave out. The error in a change was 1.2 eV, against 2.1 for predicting none. HSE06's thermodynamic levels in two silicate glasses failed against redox potentials in melts: under 80% of pairs were in order, and changes were worse than predicting none. A melt compensates each charge and these cells don't, and the errors follow the defect's charge, by about 1 eV for each unit.", "warnings": [], "definitions": "A level is the Fermi level at which two relaxed charges are equal in energy, whatever barrier lies between them. A vertical level keeps the atoms of its first charge, and has no attraction between electron and hole. Each method's edges are its own highest filled and lowest empty levels of the same cell with nothing added. They can be tail states, and they and the film's own traps can lie on the miscoordinated atoms that a fast quench leaves. U is the level at which a charge gains an electron less that at which it loses one. It is given only at sites where every carrier is on or beside the defect, and the spin on the P changes in both steps with no bond between anions made or broken, so its mean needn't be the difference of the mean levels. A carrier counts as spread if under about half of it lies in a sphere of 15 atoms' volume. So small a cell can't hold a shallow, hydrogen-like state. A state with no unpaired electron is spin-restricted. Each method has its own state of each charge, which is the lowest that it found, except that one with a spread carrier has to be 0.7 eV lower to count, and one with a carrier trapped elsewhere 0.5 eV. Charges that weren't tried can be lower, as the film itself can trap further carriers. A bond is any contact within 0.45 Å of the covalent radii's sum that no third atom bridges at over 80°. Formation energies have the Fermi level at the method's own valence edge, and exchange atoms with black P and Si. They leave out what the glass itself gained, where undoing the defect shows a gain. If the P held all the change, its formal valence would be the charge plus 4.", "charges_tried": ["+1", "0", "−1"], "sites": 6, "levels": [{"charges": "+1/0", "above_valence_edge_in_hse06_ev": {"mean": 3.29, "standard_deviation": 0.65, "sites": 6}, "below_conduction_edge_in_hse06_ev": {"mean": 1.39, "standard_deviation": 0.42, "sites": 6}, "above_valence_edge_by_site_in_hse06_ev": [3.79, 3.26, 2.12, 3.96, 3.46, 3.16], "above_valence_edge_where_all_carriers_are_on_or_beside_the_defect_in_hse06_ev": {"mean": 3.3, "standard_deviation": 0.73, "sites": 5}, "above_valence_edge_in_r2scan_ev": {"mean": 2.55, "standard_deviation": 0.63, "sites": 6}, "notes_on_hse06": ["At 1 of the 6 sites a carrier lies mainly on the film's atoms beyond the defect's first neighbours at charge 0, in a trap that the film has anyway or that the defect made."]}, {"charges": "0/−1", "above_valence_edge_in_hse06_ev": {"mean": 2.75, "standard_deviation": 0.65, "sites": 6}, "below_conduction_edge_in_hse06_ev": {"mean": 1.94, "standard_deviation": 0.6, "sites": 6}, "above_valence_edge_by_site_in_hse06_ev": [3.32, 3.09, 2.22, 1.68, 3.05, 3.13], "above_valence_edge_where_all_carriers_are_on_or_beside_the_defect_in_hse06_ev": {"mean": 2.68, "standard_deviation": 0.7, "sites": 5}, "above_valence_edge_in_r2scan_ev": {"mean": 2.16, "standard_deviation": 0.62, "sites": 6}, "notes_on_hse06": ["At 1 of the 6 sites a carrier lies mainly on the film's atoms beyond the defect's first neighbours at charge 0 and −1, in a trap that the film has anyway or that the defect made."]}, {"charges": "+1/−1", "above_valence_edge_in_hse06_ev": {"mean": 3.02, "standard_deviation": 0.48, "sites": 6}, "below_conduction_edge_in_hse06_ev": {"mean": 1.66, "standard_deviation": 0.28, "sites": 6}, "above_valence_edge_by_site_in_hse06_ev": [3.56, 3.17, 2.17, 2.82, 3.26, 3.15], "above_valence_edge_where_all_carriers_are_on_or_beside_the_defect_in_hse06_ev": {"mean": 2.99, "standard_deviation": 0.53, "sites": 5}, "above_valence_edge_in_r2scan_ev": {"mean": 2.36, "standard_deviation": 0.48, "sites": 6}, "notes_on_hse06": ["At 1 of the 6 sites a carrier lies mainly on the film's atoms beyond the defect's first neighbours at charge −1, in a trap that the film has anyway or that the defect made."]}], "vertical_levels": [{"from_charge": "+1", "to_charge": "0", "above_valence_edge_in_hse06_ev": {"mean": 4.12, "sites": 1}, "below_conduction_edge_in_hse06_ev": {"mean": 0.11, "sites": 1}, "above_valence_edge_by_site_in_hse06_ev": [null, null, 4.12, null, null, null], "notes_on_hse06": ["At 5 of the 6 sites there is no value, as a carrier lay away from the defect, the orbital nearest the gap wasn't the defect's, the changed state wasn't found on it, or a calculation failed. The mean leaves such sites out."]}, {"from_charge": "0", "to_charge": "+1", "above_valence_edge_in_hse06_ev": {"mean": 0.94, "standard_deviation": 1.01, "sites": 5}, "below_conduction_edge_in_hse06_ev": {"mean": 3.75, "standard_deviation": 0.88, "sites": 5}, "above_valence_edge_by_site_in_hse06_ev": [2.06, null, 0.18, -0.39, 1.54, 1.33], "notes_on_hse06": ["At 1 of the 6 sites there is no value, as a carrier lay away from the defect, the orbital nearest the gap wasn't the defect's, the changed state wasn't found on it, or a calculation failed. The mean leaves such sites out.", "At 1 of the 6 sites it lies within the valence band."]}, {"from_charge": "0", "to_charge": "−1", "above_valence_edge_in_hse06_ev": {"mean": 4.2, "standard_deviation": 0.82, "sites": 5}, "below_conduction_edge_in_hse06_ev": {"mean": 0.49, "standard_deviation": 0.74, "sites": 5}, "above_valence_edge_by_site_in_hse06_ev": [5.05, null, 3.78, 2.99, 4.67, 4.53], "notes_on_hse06": ["At 1 of the 6 sites there is no value, as a carrier lay away from the defect, the orbital nearest the gap wasn't the defect's, the changed state wasn't found on it, or a calculation failed. The mean leaves such sites out."]}, {"from_charge": "−1", "to_charge": "0", "above_valence_edge_in_hse06_ev": {"mean": 1.05, "standard_deviation": 0.43, "sites": 5}, "below_conduction_edge_in_hse06_ev": {"mean": 3.64, "standard_deviation": 0.57, "sites": 5}, "above_valence_edge_by_site_in_hse06_ev": [0.88, null, 0.87, 0.52, 1.46, 1.54], "notes_on_hse06": ["At 1 of the 6 sites there is no value, as a carrier lay away from the defect, the orbital nearest the gap wasn't the defect's, the changed state wasn't found on it, or a calculation failed. The mean leaves such sites out."]}], "u_by_charge_in_hse06_ev": {"0": {"mean": -0.62, "standard_deviation": 0.96, "sites": 5}}, "states_in_hse06": [{"charge": "+1", "sites_where_it_is_the_lowest_of_the_charges_tried_somewhere_in_the_gap": 6, "sites_by_unpaired_electrons": {"0": 6}, "bonds_of_the_added_P": {"N": {"mean_number": 3.8, "mean_length_angstrom": 1.67}, "O": {"mean_number": 0.2, "mean_length_angstrom": 1.54}}, "formation_energy_in_r2scan_ev": {"mean": 0.97, "standard_deviation": 0.63, "sites": 6}}, {"charge": "0", "sites_by_where_its_carriers_lie": {"on or beside the defect": 5, "some trapped elsewhere in the film": 1}, "sites_where_it_is_the_lowest_of_the_charges_tried_somewhere_in_the_gap": 1, "sites_by_unpaired_electrons": {"1": 6}, "sites_by_element_with_most_spin": {"P": 5, "Si": 1}, "the_guests_spin_and_bonds_are_of": "the 5 of these sites with no carrier elsewhere", "spin_on_the_added_P_where_the_state_has_unpaired_electrons": {"mean": 0.43, "standard_deviation": 0.07, "sites": 5}, "bonds_of_the_added_P": {"N": {"mean_number": 3.4, "mean_length_angstrom": 1.74}, "O": {"mean_number": 0.2, "mean_length_angstrom": 1.55}}, "formation_energy_in_r2scan_ev": {"mean": 3.52, "standard_deviation": 0.4, "sites": 6}}, {"charge": "−1", "sites_by_where_its_carriers_lie": {"on or beside the defect": 5, "some trapped elsewhere in the film": 1}, "sites_where_it_is_the_lowest_of_the_charges_tried_somewhere_in_the_gap": 6, "sites_by_unpaired_electrons": {"0": 6}, "the_guests_spin_and_bonds_are_of": "the 5 of these sites with no carrier elsewhere", "bonds_of_the_added_P": {"N": {"mean_number": 2.6, "mean_length_angstrom": 1.73}, "O": {"mean_number": 0.2, "mean_length_angstrom": 1.6}, "Si": {"mean_number": 0.2, "mean_length_angstrom": 2.63}}, "formation_energy_in_r2scan_ev": {"mean": 5.68, "standard_deviation": 0.52, "sites": 6}}], "film": {"cells": 6, "atoms_in_a_cell": {"N": 44, "O": 22, "Si": 44}, "atoms_of_all_its_cells_by_number_of_bonds_in_r2scan": {"N": {"2": 3, "3": 257, "4": 4}, "O": {"2": 128, "3": 4}, "Si": {"4": 259, "5": 5}}, "density_in_r2scan_rvv10_g_per_cm3": 2.84, "static_dielectric_constant_in_r2scan": 6.31, "electronic_dielectric_constant_in_r2scan": 3.33, "gap_in_hse06_ev": 4.68, "gap_in_r2scan_ev": 3.73, "cells_found_to_trap_one_hole_stably_with_nothing_added_in_hse06": "6 of 6", "level_of_that_hole_above_valence_edge_in_hse06_ev": {"mean": 0.44, "standard_deviation": 0.3, "sites": 6}, "cells_found_to_trap_one_electron_stably_with_nothing_added_in_hse06": "6 of 6", "level_of_that_electron_above_valence_edge_in_hse06_ev": {"mean": 3.75, "standard_deviation": 0.5, "sites": 6}}, "run_times": ["a batch of r²SCAN relaxations in our DFT code, 73 runs (110 atoms): 11 to 578 s each on 16 vCPUs (AMD EPYC).", "a batch of r²SCAN single points in our DFT code, 6 runs (110 atoms): 8 to 13 s each on 16 vCPUs (AMD EPYC).", "a batch of HSE06 relaxations in our DFT code, 30 runs (110 atoms): 46 to 524 s each on 16 vCPUs (AMD EPYC).", "a batch of HSE06 single points in our DFT code, 11 runs (110 atoms): 23 to 402 s each on 16 vCPUs (AMD EPYC)."]}